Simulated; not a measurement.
{"formula": "CaYCuTe2S", "space_group": "Cmcm", "property": "infrared spectrum", "method": {"name": "r²SCAN, from the harmonic vibrations at Γ and the Born charges", "program": "dft", "known_error": "In our tests of r²SCAN on 200 measured infrared and Raman lines of 41 crystals, half of the frequencies were within 1.6% and nine in ten within 7%, soft ones worst, but no intensity was compared with a measurement."}, "notes": ["By symmetry, the optical modes are 5Ag + 4B1g + B2g + 5B3g, seen in Raman spectra alone; 6B1u + 6B2u + 4B3u, seen in infrared spectra alone; and 2Au, seen in neither.", "Only a few kinds of bond are examined in naming a mode's motion, so it may also stretch others.", "The lines are at their harmonic, transverse frequencies. Stability away from Γ wasn't calculated. Intensities are areas, averaged over directions and for a mole of the formula as it's written. A relative one has the largest as 100, and is null where symmetry forbids the line. Brackets give the direction of the field that is absorbed. Only the main shares of the kinetic energy are given.", "The values leave out spin–orbit coupling.", "The remaining notes are on the crystal's structure and ground state.", "r²SCAN puts Cu's and Ag's filled d levels too high, so such a compound's gap is typically 0.6 to 1.1 eV too narrow, and can close.", "With spin–orbit coupling a gap in r²SCAN is usually too narrow, so it needn't be nearer the real one than the gap without."], "values": {"infrared_active_lines": 16, "strongest_line_cm-1": 228, "its_intensity_km_per_mol": 420, "total_intensity_km_per_mol": 2049, "highest_polar_longitudinal_frequency_cm-1": 273, "lines": [{"frequency_cm-1": 49, "symmetry": "Au", "relative_intensity": null, "raman_active": false, "kinetic_energy": "Te 77%, Y 23%"}, {"frequency_cm-1": 60, "symmetry": "B1u (∥ c)", "relative_intensity": 0, "raman_active": false, "kinetic_energy": "Te 65%, Y 25%"}, {"frequency_cm-1": 66, "symmetry": "B1g", "relative_intensity": null, "raman_active": true, "kinetic_energy": "Cu 92%"}, {"frequency_cm-1": 67, "symmetry": "B3u (∥ a)", "relative_intensity": 0, "raman_active": false, "kinetic_energy": "Cu 79%, Te 16%"}, {"frequency_cm-1": 78, "symmetry": "B3g", "relative_intensity": null, "raman_active": true, "kinetic_energy": "Te 68%, Cu 31%"}, {"frequency_cm-1": 80, "symmetry": "Ag", "relative_intensity": null, "raman_active": true, "kinetic_energy": "Cu 49%, Te 35%"}, {"frequency_cm-1": 89, "symmetry": "B1g", "relative_intensity": null, "raman_active": true, "kinetic_energy": "Te 63%, Ca 33%"}, {"frequency_cm-1": 91, "symmetry": "B2u (∥ b)", "relative_intensity": 1, "raman_active": false, "kinetic_energy": "Te 62%, Cu 27%"}, {"frequency_cm-1": 92, "symmetry": "B1u (∥ c)", "relative_intensity": 3, "raman_active": false, "kinetic_energy": "Y 60%, Te 22%"}, {"frequency_cm-1": 97, "symmetry": "B2g", "relative_intensity": null, "raman_active": true, "kinetic_energy": "Te 100%"}, {"frequency_cm-1": 99, "symmetry": "B3g", "relative_intensity": null, "raman_active": true, "kinetic_energy": "Te 49%, Cu 29%, Ca 22%"}, {"frequency_cm-1": 106, "symmetry": "B1u (∥ c)", "relative_intensity": 45, "raman_active": false, "kinetic_energy": "Ca 81%"}, {"frequency_cm-1": 112, "symmetry": "B3u (∥ a)", "relative_intensity": 6, "raman_active": false, "kinetic_energy": "Ca 81%"}, {"frequency_cm-1": 114, "symmetry": "Ag", "relative_intensity": null, "raman_active": true, "kinetic_energy": "Te 66%, Ca 34%"}, {"frequency_cm-1": 117, "symmetry": "B1g", "relative_intensity": null, "raman_active": true, "kinetic_energy": "Ca 59%, Te 37%"}, {"frequency_cm-1": 122, "symmetry": "B2u (∥ b)", "relative_intensity": 37, "raman_active": false, "kinetic_energy": "Ca 41%, Y 37%, Te 17%"}, {"frequency_cm-1": 129, "symmetry": "B1u (∥ c)", "relative_intensity": 22, "raman_active": false, "kinetic_energy": "Cu 63%, Te 28%"}, {"frequency_cm-1": 131, "symmetry": "B3g", "relative_intensity": null, "raman_active": true, "kinetic_energy": "Ca 72%, Te 22%"}, {"frequency_cm-1": 134, "symmetry": "B2u (∥ b)", "relative_intensity": 17, "raman_active": false, "kinetic_energy": "Cu 40%, Te 33%"}, {"frequency_cm-1": 138, "symmetry": "Au", "relative_intensity": null, "raman_active": false, "kinetic_energy": "Y 77%, Te 23%"}, {"frequency_cm-1": 139, "symmetry": "Ag", "relative_intensity": null, "raman_active": true, "kinetic_energy": "Te 54%, Ca 45%"}, {"frequency_cm-1": 141, "symmetry": "B3u (∥ a)", "relative_intensity": 74, "raman_active": false, "kinetic_energy": "Y 62%, Te 30%"}, {"frequency_cm-1": 152, "symmetry": "B3g", "relative_intensity": null, "raman_active": true, "kinetic_energy": "Te 59%, Cu 38%"}, {"frequency_cm-1": 160, "symmetry": "Ag", "relative_intensity": null, "raman_active": true, "kinetic_energy": "Cu 49%, Te 42%"}, {"frequency_cm-1": 177, "symmetry": "B2u (∥ b)", "relative_intensity": 41, "raman_active": false, "kinetic_energy": "Y 47%, Ca 25%"}, {"frequency_cm-1": 181, "symmetry": "B1u (∥ c)", "relative_intensity": 13, "raman_active": false, "kinetic_energy": "Y 73%, Te 23%"}, {"frequency_cm-1": 195, "symmetry": "B2u (∥ b)", "relative_intensity": 6, "raman_active": false, "kinetic_energy": "Y 62%, Te 21%"}, {"frequency_cm-1": 198, "symmetry": "B1g", "relative_intensity": null, "raman_active": true, "kinetic_energy": "S 90%", "motion": "stretches Cu–S"}, {"frequency_cm-1": 200, "symmetry": "B3u (∥ a)", "relative_intensity": 76, "raman_active": false, "kinetic_energy": "S 87%", "motion": "stretches Cu–S"}, {"frequency_cm-1": 222, "symmetry": "Ag", "relative_intensity": null, "raman_active": true, "kinetic_energy": "S 91%"}, {"frequency_cm-1": 223, "symmetry": "B2u (∥ b)", "relative_intensity": 46, "raman_active": false, "kinetic_energy": "S 84%"}, {"frequency_cm-1": 228, "symmetry": "B1u (∥ c)", "relative_intensity": 100, "raman_active": false, "kinetic_energy": "S 85%"}, {"frequency_cm-1": 267, "symmetry": "B3g", "relative_intensity": null, "raman_active": true, "kinetic_energy": "S 96%"}]}, "structure": {"cell": {"a": 4.145, "b": 13.995, "c": 10.439}, "sites": [["Ca", "4c", 0, 0.28, 0.25], ["Y", "4a", 0, 0, 0], ["Cu", "4c", 0, 0.518, 0.25], ["Te", "8f", 0, 0.3506, 0.5695], ["S", "4c", 0, 0.9287, 0.25]], "relaxed_in": "r²SCAN", "starting_structure": "a calculated one from the Open Quantum Materials Database"}, "ground_state": {"method": "r²SCAN", "program": "dft", "energy_above_hull_meV_per_atom": 67, "magnetic_order": "none"}, "notes_on_the_results": {"notes": ["The Born charges, as means over directions and each element's atoms, are 2.93 for Ca, 3.80 for Y, 0.52 for Cu, −2.31 for Te and −2.62 for S. A line's dipole needn't follow from the mean Born charges, since their principal values run from 2.60 to 4.52 for Y, from −2.62 to −1.69 for Te and from −3.27 to −2.24 for S."]}, "run_times": {"this_property": ["r²SCAN DFPT Γ-point phonons, permittivity and Born charges with their ground state (12 atoms, 96 k-points, 750-point k-mesh for the density and further k-points of its own for the field's response): 3.5 min on 16 vCPUs (Intel Xeon)."]}}